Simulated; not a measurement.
{"formula": "La2O2S", "space_group": "P-3m1", "property": "an insulator's quasiparticle gap, with spin–orbit coupling", "method": {"name": "G₀W₀ with spin–orbit coupling, starting from the crystal as relaxed in r²SCAN", "program": "dft", "run_in": "G₀W₀ with spin–orbit coupling", "as_run": ["G₀W₀ from r²SCAN, by the DFT code, on the structure that r²SCAN relaxed in the DFT code, with the screening's full dependence on frequency and without phonons. Each band edge is then moved as spin–orbit coupling moves it in r²SCAN. G₀W₀'s gap includes the effect of the self-energy's off-diagonal terms."], "by_quantity": ["band gap, least direct gap: G₀W₀ from r²SCAN, plus r²SCAN's shift by spin–orbit coupling"], "in_general": "One step of many-body perturbation theory corrects the band edges, usually r²SCAN's. With elements beyond Ni, each then moves as spin–orbit coupling moves it in r²SCAN. Excitons and phonons are left out. On 23 heavy-atom crystals it missed measured gaps by 0.2 eV on average and 0.9 at worst, mostly too wide. Beyond those, CsF's was 0.8 too narrow. Those tests extrapolated the basis, where this calculation takes the DFT code's correction for it, and their errors needn't hold where compact d or f levels form a band edge. None of these tests had the self-energy's off-diagonal terms. The DFT code calculates the quasiparticle levels, and r²SCAN's with and without the coupling. Our own scripts extrapolate the first in k-points, apply the DFT code's correction for the incomplete basis and the effect of its off-diagonal terms, interpolate them onto the crystal's denser bands, and add the coupling's effect.", "caveats": ["No parameter was fitted to measurement, but r²SCAN is G₀W₀'s usual start here because it came nearest to measured gaps in tests, which may have included this crystal."]}, "caution": "Some of these results are doubtful; see the notes after them.", "values": {"band_gap_by_G₀W₀_plus_r²SCAN's_shift_by_spin–orbit_coupling_in_eV": 4.54, "least_direct_gap_by_G₀W₀_plus_r²SCAN's_shift_by_spin–orbit_coupling_in_eV": 4.88, "excess_of_the_least_direct_gap_over_the_band_gap_by_G₀W₀_plus_r²SCAN's_shift_by_spin–orbit_coupling_in_eV": 0.34}, "structure": {"cell": {"a": 4.059, "c": 6.963}, "sites": [["La", "2d", "1/3", "2/3", 0.2807], ["O", "2d", "1/3", "2/3", 0.6277], ["S", "1a", 0, 0, 0]], "relaxed_in": "r²SCAN", "starting_structure": "a measured one from the Crystallography Open Database"}, "notes_on_the_results": {"notes": ["G₀W₀ from r²SCAN, by the DFT code, on the structure that r²SCAN relaxed in the DFT code, with the screening's full dependence on frequency and without phonons. Each band edge is then moved as spin–orbit coupling moves it in r²SCAN. G₀W₀'s gap includes the effect of the self-energy's off-diagonal terms.", "Band gap in G₀W₀, with spin–orbit coupling: 4.54 eV, indirect, from A to K. The least direct gap is 4.88 eV, at Γ. Without the coupling the band gap is 4.59 eV. The steps and the error that follow are of that gap.", "In r²SCAN, G₀W₀'s two edge states lie 3.38 eV apart. With bare exact exchange in place of r²SCAN's exchange and correlation they would lie 11.0 eV apart, so screening and the bands' mixing together take back 6.4 eV. The quasiparticles' weights Z are 0.78 at the top and 0.82 at the bottom.", "Convergence: 72 k-points, with the screening and the empty bands cut off at 100 eV, give an unconverged 4.58 eV between the two states that form the edges once the basis is corrected, but before the bands mix. Extrapolating the mesh, from 24 and 72 points, changes that by 0.00 eV. The DFT code's own correction for the incomplete basis, taken from two further runs on that finer mesh, one without it and one with it and with the program's own choice of bands and screening cutoff, changes it by +0.11 eV. The self-energy's off-diagonal terms, which let the bands mix, are from one more run on that mesh, with more bands, and change the gap by −0.10 eV. The numerical error is about ±0.25 eV, mostly from the basis. That error's share from the basis isn't measured for this crystal, but is taken as 40% of the correction, and at least 0.25 eV. That of the mixing is taken as 1% of the gap.", "r²SCAN can mix the empty f levels of La with the d levels, which the off-diagonal terms can undo. The weights Z, the gaps between the same states and any remark on the bands' order are for the states before they mix. The compact f levels of La converge very slowly with the basis in GW, so where they form a band edge, the gap rests on the DFT code's correction for that basis, and may be off by a few tenths of an eV.", "The self-energy's off-diagonal terms, which G₀W₀ usually leaves out, are included here. On their run's k-mesh, the off-diagonal terms narrow G₀W₀'s least direct gap by 0.32 eV."], "on_the_method": {"caveats": ["r²SCAN can mix the empty f levels of La with the d levels, which the off-diagonal terms can undo. The weights Z, the gaps between the same states and any remark on the bands' order are for the states before they mix. The compact f levels of La converge very slowly with the basis in GW, so where they form a band edge, the gap rests on the DFT code's correction for that basis, and may be off by a few tenths of an eV.", "The self-energy's off-diagonal terms, which G₀W₀ usually leaves out, are included here.", "The numerical error is about ±0.25 eV, mostly from the basis. That error's share from the basis isn't measured for this crystal, but is taken as 40% of the correction, and at least 0.25 eV. That of the mixing is taken as 1% of the gap."], "uncertainty_of_the_calculation": {"band gap": "0.25 eV"}}}, "run_times": {"this_calculation": ["G₀W₀@r²SCAN quasiparticle energies with their ground state, 2 runs (5 atoms, 246 bands, 100 eV screening cutoff): 11 s (24 k-points) and 21 s (72 k-points) on 4 vCPUs (Intel Xeon).", "G₀W₀@r²SCAN quasiparticle energies without the basis correction, with their ground state (5 atoms, 72 k-points, 246 bands, 100 eV screening cutoff): 39 s on 4 vCPUs (Intel Xeon).", "G₀W₀@r²SCAN quasiparticle energies with the basis correction, with their ground state (5 atoms, 72 k-points, 183 bands, 100 eV screening cutoff): 40 s on 4 vCPUs (Intel Xeon).", "G₀W₀@r²SCAN quasiparticle energies with the basis correction and off-diagonal terms, with their ground state (5 atoms, 72 k-points, 224 bands, 100 eV screening cutoff): 75 s on 4 vCPUs (Intel Xeon).", "r²SCAN single point with band energies (5 atoms, 144 k-points, bands at 9 k-points): 4 s on 4 vCPUs (Intel Xeon).", "r²SCAN+SOC single point with band energies (5 atoms, 144 k-points, with a search for the band edges over many further k-points): 4 s on 16 vCPUs (AMD EPYC).", "Together these used 14 vCPU-minutes."]}}